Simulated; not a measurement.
{"formula": "KHf2Te4", "space_group": "C2/m", "property": "optical response and colour of a metal", "method": {"name": "r²SCAN+rVV10", "program": "dft", "known_error": "In our tests on 21 metals, its reflectance near 633 nm missed the measured one by 4 percentage points in the median, but by 19 to 28 in copper, TiN and AuAl₂, and in an earlier test by 38 in VN."}, "notes": ["The spectrum is that of independent particles, without local fields or spin–orbit coupling. The free electrons' damping isn't calculated, but taken as 0.1 eV. The transitions between bands are smeared by 0.1 eV, and their lifetimes, which would smooth peaks and dips, are left out.", "A reflectance is a flat surface's at normal incidence, and the colour is that of its mirror reflection in daylight. They and ε are means over polarisations. The film is free-standing and has that mean ε, and the sunlight is AM1.5G. The sphere is far smaller than the wavelength, and a value for a range is a mean over photon energy. The dip is the lowest clear local minimum from 390 to 750 nm, and its place is only rough.", "The lowest plasmon is taken as the first energy at which ε₁ rises through zero with an ε₂ under 2, or under 5 if that zero is sharp. The strongest peak of energy loss can lie far higher."], "structure": {"cell": {"a": 18.355, "b": 4.039, "c": 6.909, "beta": 110.85}, "sites": [["K", "2a", 0, 0, 0], ["Hf", "4i", 0.2501, 0, 0.259], ["Te", "4i", 0.1468, 0, 0.4903], ["Te", "4i", 0.3489, 0, 0.0119]], "relaxed_in": "r²SCAN+rVV10", "starting_structure": "a guess, made by putting other elements into another crystal's structure, and relaxing or resizing it with learned potentials"}, "values": {"unscreened_plasma_energy_of_free_electrons_eV": 2.76, "least_unscreened_plasma_energy_over_polarisations_eV": 0.28, "polarisation_of_plasmon_and_onset": "in the direction in which the crystal conducts best", "lowest_plasmon_eV": 0.92, "interband_onset_eV": 0.96, "width_of_clear_window_above_plasmon_eV": 0.04, "reflectance_percent": {"450 nm": 18, "550 nm": 27, "633 nm": 34, "650 nm": 36}, "permittivity_at_633_nm": {"ε1": 2.9, "ε2": 4.6}, "dip_in_reflectance": {"wavelength_nm": 470, "reflectance_percent": 17}, "interband_ε2": {"0.5 eV": 0.56, "0.75 eV": 0.18, "1 eV": 1.0, "1.25 eV": 5.6, "1.5 eV": 7.6, "2 eV": 4.4, "3 eV": 2.8, "5 eV": 9.0}, "colour_CIELAB": {"L*": 59, "a*": 5, "b*": 16, "C*": 17}, "sunlight_absorbed_by_an_opaque_piece_percent": 68, "daylight_through_a_10_nm_film_percent": 65, "width_of_hyperbolic_range_eV": 0.58, "absorption_of_a_small_sphere_in_water_um2_per_um3": {"400 to 700 nm": 15, "700 to 1350 nm": 5.4}, "mean_interband_ε2_from_800_to_2500_nm": 2.9}, "ground_state": {"method": "r²SCAN+rVV10", "program": "dft", "energy_above_hull_meV_per_atom": 0, "magnetic_order": "none"}, "notes_on_the_results": {"notes": ["The free electrons' plasma energy is 2.76 eV (3.5 along b, 3.3 along c and 0.3 perpendicular to the bc plane). The plasmon is given for light polarised in the direction in which the crystal conducts best. With the transitions between bands, the lowest plasmon lies at 0.92 eV, where that polarisation's ε₁ rises through zero and ε₂, with the free electrons' part, is 2.1. With such a loss a zero counts only if its width is under a fifth of its energy, and this one's width is 0.09 eV, which depends on the assumed damping.", "Up to 8 eV, the mean ε₂ of the transitions between bands has local peaks of 8.5 at 1.6 eV, 11 at 4.7 eV, 9.6 at 5.6 eV and 6.6 at 7.1 eV. For light polarised in the direction in which the crystal conducts best, the ε₂ of the transitions between bands first reaches 1 at 0.96 eV. It stays under 1 from the plasmon up to 0.96 eV, which is a clear window of 0.04 eV, less than the transitions are smeared by.", "At 633 nm, by axis, ε is −0.85 + 5.7i along c, −0.44 + 7.4i along b and 10 + 0.81i perpendicular to the bc plane. Depending on the polarisation, the reflectance runs from 27 to 39%, a contrast of 11 points by the unrounded values.", "Between 0.5 and 5 eV, a small sphere of it in water absorbs with its most prominent peak at 0.85 eV, where its cross-section for each volume is 28 μm² per μm³ and ε is −3.5 + 2.2i for the polarisation that absorbs most. By 5 eV that cross-section has risen further, to 44. The sphere's plasmon needs ε₁ near −3.5 and a small ε₂.", "From 0.3 eV, the lowest energy that is looked at, to 0.88 eV the crystal is hyperbolic: ε₁ is negative for one polarisation and positive for another, and in both larger in size than ε₂. The loss matters least at 0.58 eV, where ε is −24 + 6.1i along c and 7.0 + 0.13i perpendicular to the bc plane. Its upper end is set by the negative ε₁, and just beyond it ε is −1.6 + 2.1i along b."]}, "run_times": {"this_property": ["r²SCAN+rVV10 single point with independent-particle optics (7 atoms, 240 k-points, 120-point k-mesh for the optics, 138 bands, k·p interpolation between the k-points): 28 s on 16 vCPUs (Intel Xeon)."]}}